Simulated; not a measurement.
{"formula": "SrCo2(AsO4)2", "space_group": "R-3", "property": "refractive index and optical absorption", "method": {"name": "r²SCAN+U by independent particles, moved to HSE06's gap, without excitons, local fields, phonons or spin–orbit coupling", "program": "dft", "known_error": "We have no test on magnets, and in our tests on 54 other crystals with direct gaps over 1.2 eV, it missed the refractive index measured below the gap by 3% on average."}, "notes": ["In a magnet one shift for all transitions is crude, and those within an ion's own shell, which colour many such crystals, are missing.", "The onsets share the error of HSE06's gap. In our tests on 44 magnetic insulators of 3d metals, HSE06 missed the measured gap, mostly an edge of absorption, by 0.7 eV on average, and was usually too wide.", "The remaining notes are on the crystal's structure and ground state.", "In our tests on oxides, the gap in r²SCAN with a U missed measured ones by 0.5 eV on average, and was about as often too wide as too narrow.", "r²SCAN+U can choose the wrong magnetic order, or give one to a crystal that really has none."], "caution": "Some of these results are doubtful; see the notes after them.", "structure": {"cell": {"a": 4.996, "c": 22.101}, "sites": [["Sr", "3a", 0, 0, 0], ["Co", "6c", 0, 0, 0.1723], ["As", "6c", 0, 0, 0.4201], ["O", "6c", 0, 0, 0.3452], ["O", "18f", 0.0005, 0.3514, 0.778]], "relaxed_in": "r²SCAN+U (U = 2.3 eV on Co)", "starting_structure": "a calculated one from the Open Quantum Materials Database"}, "values": {"refractive_index_at_long_wavelengths": 1.86, "electronic_permittivity": 3.47, "refractive_index_at_589_nm": 1.9, "refractive_index_at_589_nm_by_polarisation": {"across c": 1.9, "along c": 1.88}, "birefringence_at_long_wavelengths": 0.015, "birefringence_at_589_nm": 0.018, "abbe_number": 38, "onset_of_direct_absorption_at_1_per_μm_eV": 4.18, "onset_above_band_gap_eV": 0.43, "onset_of_direct_absorption_at_10_per_μm_eV": 5.46, "direct_absorption_at_589_nm_per_μm": 0, "efficiency_of_an_ideal_solar_cell_0.5_μm_thick_by_direct_absorption_percent": 0.0}, "ground_state": {"method": "r²SCAN+U", "program": "dft", "energy_above_hull_meV_per_atom": 19, "magnetic_order": "ferromagnetic", "kind_of_order_is_decided_in_this_method": false}, "notes_on_the_results": {"notes": ["Every transition is moved up by 0.80 eV, which makes the least direct gap 4.17 eV, as in HSE06. The band gap in HSE06 is 3.75 eV, and without a phonon or the flip of a spin nothing is absorbed between the two.", "The transition across r²SCAN+U's least direct gap, at Γ, is weak: its Kane energy 2|p|²/m is 0.01 eV, as a mean over polarisations (0.02 across c and 0.00 along c). That is summed over the 2 transitions within about 0.03 eV of the lowest. The first transition at that point whose mean Kane energy is 1 eV or more lies 1.28 eV higher.", "Some polarisation reaches 1 per μm at 4.18 eV, but from 4.31 to 4.50 eV none does, and only at 4.78 eV do they all. By axis, it is first reached at 4.18 eV across c and 4.78 eV along c. In between, the strongest absorption falls back to 0.76 per μm, at 4.34 eV.", "Up to 11 eV, the mean ε₂, smoothed by 0.1 eV, has peaks of 3.4 at 6.8 eV, 3.1 at 8.6 eV and 3.2 at 9.6 eV.", "A weaker band lies below the main absorption, and the onset at 1 per μm may be either's.", "The remaining notes are on the crystal's structure and ground state.", "The crystal lies 19 meV per atom above another structure of this formula, one from the Materials Project in space group P-1.", "The magnetic order is undecided, since the lowest states are too close to rank with confidence.", "The gap depends on the order: in r²SCAN+U and on the same k-points, another state, with opposed spins and no net moment, has a gap that is 0.09 eV wider."]}, "run_times": {"this_property": ["HSE06 single point with band energies (13 atoms, 49 k-points, bands at 6 k-points, spin-polarised): 32 s on 16 vCPUs (AMD EPYC).", "r²SCAN+U single point with independent-particle optics (13 atoms, 256 k-points, 116 bands, k·p interpolation between the k-points, spin-polarised): 33 s on 16 vCPUs (AMD EPYC).", "r²SCAN+U single point with independent-particle optics (13 atoms, 256 k-points, 1 k-point for the optics, 36 empty bands, spin-polarised): 18 s on 16 vCPUs (AMD EPYC).", "Together these used 22 vCPU-minutes."]}}